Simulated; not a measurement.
{"film": "amorphous Ga–Zn oxide (Ga:Zn = 2:1)", "defect": "one added H", "method": "Plane-wave PAW DFT in VASP 6.6.1, with the potentials In_d, Ga_d_GW, Zn, O and H, at 450 eV, in a periodic amorphous cell of about 72 metal atoms, made self-consistent at the one k-point (¼, ¼, ¼). Each run begins with a rough one in PBEsol, which in a charged cell gives a BRMIX warning, as it starts from neutral atoms. Every run is a single point at a structure that r²SCAN relaxed in our DFT code, in a cell that a learned potential had quenched. A defect's structure is a minimum from a search about one site. It needn't be the lowest there, nor its charge the stable one. The cell has one defect for about 100 O, and a uniform background cancels any charge. Its O are matched to the perfect film's by the least movement, which also names any vacant site, and a distance from the defect is from the nearest of that site and its H. r²SCAN and LAK are meta-GGAs, and HSE06 is a screened hybrid. A quadrupole coupling, as NMR sees it, is C_Q = eQV_zz/h, where V_zz is the largest principal value in size of the electric field gradient at the nucleus, with the atoms at rest and no spin. η is that tensor's asymmetry, from 0 to 1, and near 1 the sign of C_Q means little. Q is 2.85783 for ²H, −25.58 for ¹⁷O, 772 for ¹¹⁵In, 107 for ⁷¹Ga and 122 for ⁶⁷Zn, in mb (Pyykkö, Mol. Phys. 116, 1328, 2018), the last good to 8%. The cores are frozen, so their polarisation is left out. The atoms described are any H, any hydroxyl's O, the nearest metal to any H on metal and, where electrons are trapped, the nearby metal or pair of metals whose spheres gain most s electrons in r²SCAN. Beside an H, those must also match the metals that hold the electrons in our DFT code. If that leaves no O or no metal, the most changed one is added, which is that within 4 Å whose 1s level the defect moves most, up or down. In, Ga and Zn count as bonded to O within 2.65, 2.35 and 2.5 Å, and to H within 2.45, 2.2 and 2.25, and H to O within 1.3.", "film's_making": "The film is modelled by 8 cubic, periodic and stoichiometric cells of 168 atoms, with no surface and no hydrogen of their own. A learned potential cooled each from a melt, at 10 K/ps from 1,900 to 700 K, at no pressure. r²SCAN relaxed the cells to zero pressure, though a cube keeps a shear stress of about 1 GPa, and aged them: it put a vacancy (neutral, and +2) or a proton at each O, or a hydride beside each metal atom, relaxed, undid that and relaxed again, and kept any form that was over 0.04 eV lower with no O–O or metal–metal bond. A wider search can still find lower ones. A sputtered or ALD film isn't made so, and its structure may differ.", "known_errors": "Against PySCF's r²SCAN with all electrons in 11 small molecules, the gradients at In, Ga and Zn were on average 10 to 12% too small with the usual potentials, and 2 to 4% with semicore ones, which free the next s and p shells. With either they were about 4% too small at O, and 3% too large at H. In four cells of amorphous InGaZnO₄, semicore potentials raised In's by 10%, Ga's by 9% and Zn's by 4%. No value here is corrected for that. In five defects' cells with the usual potentials, a cutoff of 600 eV or four k-points moved an element's in r²SCAN by under 1% on average. No larger cell was tried, and no second code has repeated a film.", "lab_check": "Against seven measured couplings of Zn, Ga and O in crystalline oxides and hydroxides, r²SCAN's median miss was 20%, which misses our bar of 15%, LAK's 20% and HSE06's 18%. r²SCAN's were 20 to 26% too small at three Ga, 43% at the one Zn, and up to 17% too large at three O. With semicore potentials, which we tried afterwards, its median miss was 18%. We found none at In or H, or in a film.", "series": "Quadrupole couplings: added H atoms in amorphous Ga–Zn oxide (Ga:Zn = 2:1)", "cell": {"name": "cell 6, site 94", "atoms_with_no_defect": "Ga48 Zn24 O96", "side_Å": 12.84, "film's_density_g/cm³": 5.08}, "charge": "+1", "hydrogen_is": "a hydroxyl", "atoms_within_4_Å_of_the_defect_or_described_below,_by_their_numbers_in_this_cell,_xyz_in_Å": "H 168: 0.00 0.00 0.00; O 124: 0.13 0.97 -0.19; O 74: -0.61 -1.43 0.59; Ga 21: -1.67 1.66 -0.33; Zn 62: -1.36 -0.33 2.02; Ga 25: 1.05 -2.21 0.44; Ga 5: 1.62 1.95 0.49; O 93: 2.47 -1.11 0.86; O 94: -2.59 0.89 1.05; O 107: -2.22 0.91 -1.94; O 128: -0.08 0.69 3.11; O 115: 1.72 -2.48 -1.29; Zn 67: -2.09 -2.61 -0.12; O 84: 0.69 3.16 1.51; Zn 66: -1.17 0.09 -3.41; O 148: 2.44 2.47 -1.06; O 164: 2.92 1.48 1.74; Zn 64: 1.78 1.77 -2.87; O 143: -1.58 3.45 -0.47; Zn 70: 1.50 -1.77 -3.09; Ga 28: 3.24 -0.28 2.29; O 78: -2.84 -2.13 -1.81", "nuclei": [{"nucleus": "²H of atom 168", "is": "a hydroxyl's H", "neighbours_(and_how_many_O_each_metal_has)": "nearest O at 1.000 and 1.66 Å; its O has Ga at 1.90 Å (4 O), Ga at 1.93 Å (4 O)", "C_Q_MHz": {"r²SCAN": 0.193, "LAK": 0.191, "HSE06": 0.193}, "η": {"r²SCAN": 0.1, "LAK": 0.11, "HSE06": 0.1}}, {"nucleus": "¹⁷O of atom 124", "is": "a hydroxyl's O", "neighbours_(and_how_many_O_each_metal_has)": "Ga at 1.90 Å (4 O), Ga at 1.93 Å (4 O); H at 1.000 Å", "from_the_defect_Å": 1.0, "in_the_perfect_film": "Ga at 1.80 Å (4 O), Ga at 1.83 Å (4 O)", "moved_from_there_Å": 0.13, "in_the_perfect_film_in_r²SCAN": {"C_Q_MHz": -5.24, "η": 0.41}, "C_Q_MHz": {"r²SCAN": 6.47, "LAK": 6.29, "HSE06": 6.63}, "η": {"r²SCAN": 0.41, "LAK": 0.49, "HSE06": 0.4}}, {"nucleus": "⁷¹Ga of atom 5", "is": "the most changed metal within 4 Å", "neighbours": "O at 1.82, 1.84, 1.86 and 1.90 Å; nearest metal Ga at 3.02 Å", "from_the_defect_Å": 2.58, "in_the_perfect_film": "O at 1.80, 1.86, 1.87 and 1.89 Å; nearest metal Ga at 3.02 Å", "moved_from_there_Å": 0.06, "in_the_perfect_film_in_r²SCAN": {"C_Q_MHz": 22.3, "η": 0.68}, "C_Q_MHz": {"r²SCAN": 21.0, "LAK": 20.9, "HSE06": 21.6}, "η": {"r²SCAN": 0.67, "LAK": 0.68, "HSE06": 0.68}}], "other_atoms_within_4_Å": {"columns": "the atom (and its neighbours), its distance from the defect in Å, C_Q in MHz in the perfect film in r²SCAN, the same here in r²SCAN, LAK and HSE06, and η here in r²SCAN", "rows": ["O 74 (GaZn2) 1.66 5.83 3.73 -3.46 -3.90 0.99", "Ga 21 (4 O) 2.37 9.3 18.0 18.3 18.8 0.79", "Zn 62 (4 O) 2.46 -13.0 8.4 8.7 8.7 0.61", "Ga 25 (4 O) 2.48 -23.3 -10.7 -10.8 -11.3 0.98", "O 93 (Ga2Zn) 2.84 4.74 -4.24 -3.89 -4.48 0.91", "O 94 (Ga2Zn) 2.93 -5.25 5.42 5.00 5.68 0.75", "O 107 (Ga2Zn2) 3.09 2.76 3.22 3.07 3.34 0.99", "O 128 (Ga2Zn) 3.19 5.32 5.26 4.92 5.45 0.17", "O 115 (Ga2Zn2) 3.28 -4.02 -3.97 -3.73 -4.12 0.61", "Zn 67 (4 O) 3.34 22.4 -19.1 -19.3 -19.8 0.94", "O 84 (Ga2Zn) 3.57 5.46 5.47 5.11 5.63 0.37", "Zn 66 (4 O) 3.61 -26.8 27.7 28.1 28.3 0.92", "O 148 (Ga3Zn) 3.63 -2.00 -2.72 -2.49 -2.90 0.80", "O 164 (Ga3) 3.71 5.68 5.76 5.35 5.95 0.30", "Zn 64 (5 O) 3.81 -22.8 -23.2 -23.5 -24.1 0.72", "O 143 (Ga2Zn) 3.83 5.31 5.22 4.99 5.34 0.77", "Zn 70 (4 O) 3.87 19.7 18.0 18.4 18.4 0.38", "Ga 28 (4 O) 3.98 -13.3 -14.9 -15.0 -15.7 0.63", "O 78 (GaZn2) 3.98 5.62 5.62 5.26 5.77 0.15"]}, "run_times": ["r²SCAN ground state, with core levels and field gradients, in VASP, 2 runs (168 to 169 atoms): 411 to 504 s each on 16 vCPUs (Intel Xeon).", "LAK ground state, with core levels and field gradients, in VASP (169 atoms): 612 s on 16 vCPUs (Intel Xeon).", "HSE06 ground state, with core levels and field gradients, in VASP (169 atoms): 3,010 s on 16 vCPUs (AMD EPYC)."]}